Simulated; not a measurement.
{"series": "H at the O vacancy of amorphous SiO₂ in a stack of amorphous La₂O₃ on amorphous SiO₂, by its depth at interface 1, amorphous La₂O₃ under amorphous SiO₂", "what_changes": "its depth, and with it the local bonds and strain, which differ from site to site", "about": "These values are gathered from the members' own records, and the series may have further members that aren't given here. A pair of members is compared in the methods that have both. The methods disagree on it if two put it in opposite orders, each by more than any stated margin, and it's otherwise too close to tell if one is within that margin. Signs are counted likewise. A percentage is null where the mean size is within the margin. Agreement between methods doesn't show that they're right.", "quantities": [{"quantity": "the binding energy against the free atoms or radicals, in eV, with the Fermi level at mid-gap in amorphous La₂O₃", "methods_and_checks": ["Plane-wave PAW DFT, with waves that fade out about a cutoff of 510 eV and end at 561, the one k-point (¼, ¼, ¼) and 0.01 eV of Gaussian smearing. The meta-GGA r²SCAN and the screened hybrid HSE06 each relaxed all the atoms, at a fixed lattice. The learned potential PET-MAD proposed the forms. Each defect is in its lowest held charge, and a group such as OH is whole unless a note says otherwise. A layer's band edges are calculated apart, in the same functional on a k-mesh, and lined up by the potential at its inner atoms. They are the bulk material's, and lack a thin layer's confinement, though a monolayer's are those of the lone sheet. A crystal's have r²SCAN's shift from spin–orbit coupling, which nothing else has, and a glass's lie in the tails of its bands. Against 10 measured activation energies of H₂'s reaction with dangling bonds and of the H's loss, with zero-point terms, HSE06 was 0.35 eV off on average (16% of their size). That missed our marks, but beat predicting no change between like cases. The others' mean misses were: HISS 0.36 eV (17%), r²SCAN 0.39 eV (18%). At the Si and Ge of a channel, its barriers counted from H₂ in the gas were on average 0.33 eV too low (21%), and its energies to free an H atom 0.48 eV too high (18%). Some of the measured barriers count from H₂ dissolved in the oxide, which could move that first error by 0.1 eV (6%) either way. Those are all in Si, SiGe, SiC or SiO₂, and no other material's, passivant's or step's energy was checked. r²SCAN's anharmonic X–H stretches were on average 2.6% from 12 measured ones, some of them on free surfaces. That failed our check, as it did no better between like cases than predicting no change. Against 10 measured levels of dangling bonds at Si and SiC under SiO₂, HSE06 was 0.58 eV off on average (28% of the gap). That failed our check, as it did no better between like cases than predicting no change. On Si its +1/0 levels were on average 0.31 eV too low (28%), and its 0/−1 levels 0.13 eV too high (12%). On SiC those of a C adatom over a second-layer C, which may not be the measured centre, were 2.01 eV too high (62%). Against 46 measured levels of main-group defects in bulk crystals, placed in the middle of such stacks' channels, HSE06 gave a value for 43, and was 0.13 eV off on average (7% of the gap). That missed our marks, but beat predicting no change between like cases. Against 24 measured levels of transition metals placed likewise, HSE06 was 0.18 eV off on average (13% of the gap). That passed our check. Against 9 measured levels in insulators, which are less surely assigned, HSE06 gave a value for 7, and was 0.54 eV off on average (8% of the insulator's calculated gap), mostly too low. That missed our marks, but beat predicting no change between like cases. Against 36 measured valence offsets at insulators, HSE06 was 0.73 eV off on average (36% of their size), mostly too low. That missed our marks, but beat predicting no change between like cases. HSE06's isotropic hyperfine couplings were a median of 22% from 9 measured ones. That missed our marks, but beat predicting no change between like cases."], "members": [{"member": "at a depth of -0.5 Å (O64, which was bonded to two La and one Si)", "note": "At mid-gap HSE06 has the charge 0 when bare, and +1 with the passivant. In HSE06's charge +3 the passivant has left the vacancy's neighbours, and bonds only to O45. The vacancy has itself moved or spread, so that charge's energies and levels include a rearrangement. In HSE06's charge +2 the passivant has left the vacancy's neighbours, and bonds only to O45. The vacancy has itself moved or spread, so that charge's energies and levels include a rearrangement. Bare: In HSE06's charge +2 the form given has rebonded, so that the defect left the site at which it was made, or spread into the glass. A level to a charge that stayed includes that rearrangement, which needn't be undone when the carrier returns. Bare: In r²SCAN charge +2 lies 3.63 eV lower, by its relaxation alone, once the defect has moved in another way, which isn't counted here. Bare: In charge 0 the atoms ended in different forms in HSE06 and r²SCAN, so part of their difference is one of structure. With the passivant: In r²SCAN charge +3 lies 2.05 eV lower, by its relaxation alone, once the defect has moved to a site nearby, which isn't counted here. With the passivant: In HSE06 these atoms have left their sites in the clean stack, by up to 2.0 Å: in charge +3 and +2, O45 and O142; in charge 0 and −1, H196. The energies and levels of such a charge include that rearrangement. With the passivant: In charge 0 the atoms ended in different forms in HSE06 and r²SCAN, so part of their difference is one of structure. With the passivant: In HSE06's charge +3 and +2 the stack has rebonded well beyond the defect, and an atom over 5 Å away has moved by over 1 Å. Its energy and levels include that rearrangement. With the passivant: In HSE06 the far atoms' potential fits the model of charge +3 and +2 poorly, so its correction is less sure."}, {"member": "at a depth of 0.3 Å (O42, which was bonded to two La and one Si)", "note": "At mid-gap HSE06 has the charge +2 when bare, and +1 with the passivant. Bare: In HSE06's charge +2 the atoms that have moved or rebonded reach nearly or right across the cell, so that form may need its own periodic images. In HSE06's charge +3 the passivant has left the vacancy's neighbours, and bonds only to O151. That charge's energies and levels are those of the open vacancy with the passivant beside it. Bare: In charge +2 and +1 the atoms ended in different forms in HSE06 and r²SCAN, so part of their difference is one of structure. With the passivant: In HSE06 these atoms have left their sites in the clean stack, by up to 1.9 Å: in charge −1, H196, O78, O81, O126 and O181. The energies and levels of such a charge include that rearrangement. With the passivant: In HSE06's charge +3 and −1 the stack has rebonded well beyond the defect, and an atom over 5 Å away has moved by over 1 Å. Its energy and levels include that rearrangement. With the passivant: In HSE06 the far atoms' potential fits the model of charge +3 poorly, so its correction is less sure.", "HSE06": 3.62, "HISS": 3.63, "r²SCAN": 3.73}, {"member": "at a depth of 1.6 Å (O38, which was bonded to two Si)", "note": "At mid-gap HSE06 has the charge +2 when bare, and +3 with the passivant. In HSE06's charge +3 the passivant has left the vacancy's neighbours, and bonds only to O45. The vacancy has itself moved or spread, so that charge's energies and levels include a rearrangement. In HSE06's charge +1 the passivant has left the vacancy's neighbours, and bonds only to O190. That charge's energies and levels are those of the open vacancy with the passivant beside it. This site's other passivants may count from the higher form, so their energies needn't compare with these. Bare: In HSE06's charge +2 every held start rebonded, so that the defect left the site at which it was made, or spread into the glass. A level to a charge that stayed includes that rearrangement, which needn't be undone when the carrier returns. Bare: In r²SCAN charge +1 lies 1.14 eV lower, by its relaxation alone, once the defect has moved to a site nearby, which isn't counted here. Bare: In HSE06 the far atoms' potential fits the model of charge +2 poorly, so its correction is less sure. With the passivant: In HSE06's charge +3 every held start rebonded, so that the defect left the site at which it was made, or spread into the glass. A level to a charge that stayed includes that rearrangement, which needn't be undone when the carrier returns. With the passivant: In HSE06 the far atoms' potential fits the model of charge +3 poorly, so its correction is less sure.", "HSE06": 3.31, "HISS": 3.54, "r²SCAN": 3.09}, {"member": "at a depth of 6.0 Å (O179, which was bonded to two Si)", "note": "At mid-gap HSE06 has the charge 0 when bare, and +1 with the passivant. In HSE06's charge +3 the passivant has left the vacancy's neighbours, and bonds only to O162. That charge's energies and levels are those of the open vacancy with the passivant beside it. Bare: In HSE06 these atoms have left their sites in the clean stack, by up to 3.2 Å: in charge +2, O90, Si97 and O186; in charge +1, O163; in charge −1 and −2, Si97. The energies and levels of such a charge include that rearrangement. Bare: In HSE06's charge +2 the stack has rebonded well beyond the defect, and an atom over 5 Å away has moved by over 1 Å. Its energy and levels include that rearrangement. With the passivant: In HSE06 these atoms have left their sites in the clean stack, by up to 3.1 Å: in charge +3, O90 and Si97; in charge +1, O163; in charge −1, Si97. The energies and levels of such a charge include that rearrangement. With the passivant: In HSE06's charge +3 the stack has rebonded well beyond the defect, and an atom over 5 Å away has moved by over 1 Å. Its energy and levels include that rearrangement. ", "r²SCAN": 1.74}]}, {"quantity": "the energy that passivation takes up, in eV, with atoms exchanged with their elements and the Fermi level at mid-gap in amorphous La₂O₃", "methods_and_checks": ["Plane-wave PAW DFT, with waves that fade out about a cutoff of 510 eV and end at 561, the one k-point (¼, ¼, ¼) and 0.01 eV of Gaussian smearing. The meta-GGA r²SCAN and the screened hybrid HSE06 each relaxed all the atoms, at a fixed lattice. The learned potential PET-MAD proposed the forms. Each defect is in its lowest held charge, and a group such as OH is whole unless a note says otherwise. A layer's band edges are calculated apart, in the same functional on a k-mesh, and lined up by the potential at its inner atoms. They are the bulk material's, and lack a thin layer's confinement, though a monolayer's are those of the lone sheet. A crystal's have r²SCAN's shift from spin–orbit coupling, which nothing else has, and a glass's lie in the tails of its bands. Against 10 measured activation energies of H₂'s reaction with dangling bonds and of the H's loss, with zero-point terms, HSE06 was 0.35 eV off on average (16% of their size). That missed our marks, but beat predicting no change between like cases. The others' mean misses were: HISS 0.36 eV (17%), r²SCAN 0.39 eV (18%). At the Si and Ge of a channel, its barriers counted from H₂ in the gas were on average 0.33 eV too low (21%), and its energies to free an H atom 0.48 eV too high (18%). Some of the measured barriers count from H₂ dissolved in the oxide, which could move that first error by 0.1 eV (6%) either way. Those are all in Si, SiGe, SiC or SiO₂, and no other material's, passivant's or step's energy was checked. r²SCAN's anharmonic X–H stretches were on average 2.6% from 12 measured ones, some of them on free surfaces. That failed our check, as it did no better between like cases than predicting no change. Against 10 measured levels of dangling bonds at Si and SiC under SiO₂, HSE06 was 0.58 eV off on average (28% of the gap). That failed our check, as it did no better between like cases than predicting no change. On Si its +1/0 levels were on average 0.31 eV too low (28%), and its 0/−1 levels 0.13 eV too high (12%). On SiC those of a C adatom over a second-layer C, which may not be the measured centre, were 2.01 eV too high (62%). Against 46 measured levels of main-group defects in bulk crystals, placed in the middle of such stacks' channels, HSE06 gave a value for 43, and was 0.13 eV off on average (7% of the gap). That missed our marks, but beat predicting no change between like cases. Against 24 measured levels of transition metals placed likewise, HSE06 was 0.18 eV off on average (13% of the gap). That passed our check. Against 9 measured levels in insulators, which are less surely assigned, HSE06 gave a value for 7, and was 0.54 eV off on average (8% of the insulator's calculated gap), mostly too low. That missed our marks, but beat predicting no change between like cases. Against 36 measured valence offsets at insulators, HSE06 was 0.73 eV off on average (36% of their size), mostly too low. That missed our marks, but beat predicting no change between like cases. HSE06's isotropic hyperfine couplings were a median of 22% from 9 measured ones. That missed our marks, but beat predicting no change between like cases."], "members": [{"member": "at a depth of -0.5 Å (O64, which was bonded to two La and one Si)", "note": "At mid-gap HSE06 has the charge 0 when bare, and +1 with the passivant. In HSE06's charge +3 the passivant has left the vacancy's neighbours, and bonds only to O45. The vacancy has itself moved or spread, so that charge's energies and levels include a rearrangement. In HSE06's charge +2 the passivant has left the vacancy's neighbours, and bonds only to O45. The vacancy has itself moved or spread, so that charge's energies and levels include a rearrangement. Bare: In HSE06's charge +2 the form given has rebonded, so that the defect left the site at which it was made, or spread into the glass. A level to a charge that stayed includes that rearrangement, which needn't be undone when the carrier returns. Bare: In r²SCAN charge +2 lies 3.63 eV lower, by its relaxation alone, once the defect has moved in another way, which isn't counted here. Bare: In charge 0 the atoms ended in different forms in HSE06 and r²SCAN, so part of their difference is one of structure. With the passivant: In r²SCAN charge +3 lies 2.05 eV lower, by its relaxation alone, once the defect has moved to a site nearby, which isn't counted here. With the passivant: In HSE06 these atoms have left their sites in the clean stack, by up to 2.0 Å: in charge +3 and +2, O45 and O142; in charge 0 and −1, H196. The energies and levels of such a charge include that rearrangement. With the passivant: In charge 0 the atoms ended in different forms in HSE06 and r²SCAN, so part of their difference is one of structure. With the passivant: In HSE06's charge +3 and +2 the stack has rebonded well beyond the defect, and an atom over 5 Å away has moved by over 1 Å. Its energy and levels include that rearrangement. With the passivant: In HSE06 the far atoms' potential fits the model of charge +3 and +2 poorly, so its correction is less sure."}, {"member": "at a depth of 0.3 Å (O42, which was bonded to two La and one Si)", "note": "At mid-gap HSE06 has the charge +2 when bare, and +1 with the passivant. Bare: In HSE06's charge +2 the atoms that have moved or rebonded reach nearly or right across the cell, so that form may need its own periodic images. In HSE06's charge +3 the passivant has left the vacancy's neighbours, and bonds only to O151. That charge's energies and levels are those of the open vacancy with the passivant beside it. Bare: In charge +2 and +1 the atoms ended in different forms in HSE06 and r²SCAN, so part of their difference is one of structure. With the passivant: In HSE06 these atoms have left their sites in the clean stack, by up to 1.9 Å: in charge −1, H196, O78, O81, O126 and O181. The energies and levels of such a charge include that rearrangement. With the passivant: In HSE06's charge +3 and −1 the stack has rebonded well beyond the defect, and an atom over 5 Å away has moved by over 1 Å. Its energy and levels include that rearrangement. With the passivant: In HSE06 the far atoms' potential fits the model of charge +3 poorly, so its correction is less sure.", "HSE06": -1.36, "HISS": -1.37, "r²SCAN": -1.4}, {"member": "at a depth of 1.6 Å (O38, which was bonded to two Si)", "note": "At mid-gap HSE06 has the charge +2 when bare, and +3 with the passivant. In HSE06's charge +3 the passivant has left the vacancy's neighbours, and bonds only to O45. The vacancy has itself moved or spread, so that charge's energies and levels include a rearrangement. In HSE06's charge +1 the passivant has left the vacancy's neighbours, and bonds only to O190. That charge's energies and levels are those of the open vacancy with the passivant beside it. This site's other passivants may count from the higher form, so their energies needn't compare with these. Bare: In HSE06's charge +2 every held start rebonded, so that the defect left the site at which it was made, or spread into the glass. A level to a charge that stayed includes that rearrangement, which needn't be undone when the carrier returns. Bare: In r²SCAN charge +1 lies 1.14 eV lower, by its relaxation alone, once the defect has moved to a site nearby, which isn't counted here. Bare: In HSE06 the far atoms' potential fits the model of charge +2 poorly, so its correction is less sure. With the passivant: In HSE06's charge +3 every held start rebonded, so that the defect left the site at which it was made, or spread into the glass. A level to a charge that stayed includes that rearrangement, which needn't be undone when the carrier returns. With the passivant: In HSE06 the far atoms' potential fits the model of charge +3 poorly, so its correction is less sure.", "HSE06": -1.04, "HISS": -1.28, "r²SCAN": -0.75}, {"member": "at a depth of 6.0 Å (O179, which was bonded to two Si)", "note": "At mid-gap HSE06 has the charge 0 when bare, and +1 with the passivant. In HSE06's charge +3 the passivant has left the vacancy's neighbours, and bonds only to O162. That charge's energies and levels are those of the open vacancy with the passivant beside it. Bare: In HSE06 these atoms have left their sites in the clean stack, by up to 3.2 Å: in charge +2, O90, Si97 and O186; in charge +1, O163; in charge −1 and −2, Si97. The energies and levels of such a charge include that rearrangement. Bare: In HSE06's charge +2 the stack has rebonded well beyond the defect, and an atom over 5 Å away has moved by over 1 Å. Its energy and levels include that rearrangement. With the passivant: In HSE06 these atoms have left their sites in the clean stack, by up to 3.1 Å: in charge +3, O90 and Si97; in charge +1, O163; in charge −1, Si97. The energies and levels of such a charge include that rearrangement. With the passivant: In HSE06's charge +3 the stack has rebonded well beyond the defect, and an atom over 5 Å away has moved by over 1 Å. Its energy and levels include that rearrangement. "}]}, {"quantity": "the level +3/+1 with the passivant, in eV over the valence edge of amorphous La₂O₃", "methods_and_checks": ["Plane-wave PAW DFT, with waves that fade out about a cutoff of 510 eV and end at 561, the one k-point (¼, ¼, ¼) and 0.01 eV of Gaussian smearing. The meta-GGA r²SCAN and the screened hybrid HSE06 each relaxed all the atoms, at a fixed lattice. The learned potential PET-MAD proposed the forms. Each defect is in its lowest held charge, and a group such as OH is whole unless a note says otherwise. A layer's band edges are calculated apart, in the same functional on a k-mesh, and lined up by the potential at its inner atoms. They are the bulk material's, and lack a thin layer's confinement, though a monolayer's are those of the lone sheet. A crystal's have r²SCAN's shift from spin–orbit coupling, which nothing else has, and a glass's lie in the tails of its bands. Against 10 measured activation energies of H₂'s reaction with dangling bonds and of the H's loss, with zero-point terms, HSE06 was 0.35 eV off on average (16% of their size). That missed our marks, but beat predicting no change between like cases. The others' mean misses were: HISS 0.36 eV (17%), r²SCAN 0.39 eV (18%). At the Si and Ge of a channel, its barriers counted from H₂ in the gas were on average 0.33 eV too low (21%), and its energies to free an H atom 0.48 eV too high (18%). Some of the measured barriers count from H₂ dissolved in the oxide, which could move that first error by 0.1 eV (6%) either way. Those are all in Si, SiGe, SiC or SiO₂, and no other material's, passivant's or step's energy was checked. r²SCAN's anharmonic X–H stretches were on average 2.6% from 12 measured ones, some of them on free surfaces. That failed our check, as it did no better between like cases than predicting no change. Against 10 measured levels of dangling bonds at Si and SiC under SiO₂, HSE06 was 0.58 eV off on average (28% of the gap). That failed our check, as it did no better between like cases than predicting no change. On Si its +1/0 levels were on average 0.31 eV too low (28%), and its 0/−1 levels 0.13 eV too high (12%). On SiC those of a C adatom over a second-layer C, which may not be the measured centre, were 2.01 eV too high (62%). Against 46 measured levels of main-group defects in bulk crystals, placed in the middle of such stacks' channels, HSE06 gave a value for 43, and was 0.13 eV off on average (7% of the gap). That missed our marks, but beat predicting no change between like cases. Against 24 measured levels of transition metals placed likewise, HSE06 was 0.18 eV off on average (13% of the gap). That passed our check. Against 9 measured levels in insulators, which are less surely assigned, HSE06 gave a value for 7, and was 0.54 eV off on average (8% of the insulator's calculated gap), mostly too low. That missed our marks, but beat predicting no change between like cases. Against 36 measured valence offsets at insulators, HSE06 was 0.73 eV off on average (36% of their size), mostly too low. That missed our marks, but beat predicting no change between like cases. HSE06's isotropic hyperfine couplings were a median of 22% from 9 measured ones. That missed our marks, but beat predicting no change between like cases."], "members": [{"member": "at a depth of -0.5 Å (O64, which was bonded to two La and one Si)", "note": "In HSE06's charge +3 the passivant has left the vacancy's neighbours, and bonds only to O45. The vacancy has itself moved or spread, so that charge's energies and levels include a rearrangement. In HSE06's charge +2 the passivant has left the vacancy's neighbours, and bonds only to O45. The vacancy has itself moved or spread, so that charge's energies and levels include a rearrangement. Bare: In HSE06's charge +2 the form given has rebonded, so that the defect left the site at which it was made, or spread into the glass. A level to a charge that stayed includes that rearrangement, which needn't be undone when the carrier returns. Bare: In r²SCAN charge +2 lies 3.63 eV lower, by its relaxation alone, once the defect has moved in another way, which isn't counted here. Bare: In charge 0 the atoms ended in different forms in HSE06 and r²SCAN, so part of their difference is one of structure. With the passivant: In r²SCAN charge +3 lies 2.05 eV lower, by its relaxation alone, once the defect has moved to a site nearby, which isn't counted here. With the passivant: In HSE06 these atoms have left their sites in the clean stack, by up to 2.0 Å: in charge +3 and +2, O45 and O142; in charge 0 and −1, H196. The energies and levels of such a charge include that rearrangement. With the passivant: In charge 0 the atoms ended in different forms in HSE06 and r²SCAN, so part of their difference is one of structure. With the passivant: In HSE06's charge +3 and +2 the stack has rebonded well beyond the defect, and an atom over 5 Å away has moved by over 1 Å. Its energy and levels include that rearrangement. With the passivant: In HSE06 the far atoms' potential fits the model of charge +3 and +2 poorly, so its correction is less sure.", "HSE06": 1.66, "HISS": 2.15, "TASK": 0.97, "r²SCAN": 0.91}, {"member": "at a depth of 0.3 Å (O42, which was bonded to two La and one Si)", "note": "In HSE06's charge +3 the passivant has left the vacancy's neighbours, and bonds only to O151. That charge's energies and levels are those of the open vacancy with the passivant beside it. Bare: In charge +2 and +1 the atoms ended in different forms in HSE06 and r²SCAN, so part of their difference is one of structure. With the passivant: In HSE06 these atoms have left their sites in the clean stack, by up to 1.9 Å: in charge −1, H196, O78, O81, O126 and O181. The energies and levels of such a charge include that rearrangement. With the passivant: In HSE06's charge +3 and −1 the stack has rebonded well beyond the defect, and an atom over 5 Å away has moved by over 1 Å. Its energy and levels include that rearrangement. With the passivant: In HSE06 the far atoms' potential fits the model of charge +3 poorly, so its correction is less sure.", "HSE06": 1.61, "HISS": 2.0, "TASK": 0.95, "r²SCAN": 0.89}, {"member": "at a depth of 1.6 Å (O38, which was bonded to two Si)", "note": "In HSE06's charge +3 the passivant has left the vacancy's neighbours, and bonds only to O45. The vacancy has itself moved or spread, so that charge's energies and levels include a rearrangement. In HSE06's charge +1 the passivant has left the vacancy's neighbours, and bonds only to O190. That charge's energies and levels are those of the open vacancy with the passivant beside it. This site's other passivants may count from the higher form, so their energies needn't compare with these. Bare: In HSE06's charge +2 every held start rebonded, so that the defect left the site at which it was made, or spread into the glass. A level to a charge that stayed includes that rearrangement, which needn't be undone when the carrier returns. Bare: In r²SCAN charge +1 lies 1.14 eV lower, by its relaxation alone, once the defect has moved to a site nearby, which isn't counted here. Bare: In HSE06 the far atoms' potential fits the model of charge +2 poorly, so its correction is less sure. With the passivant: In HSE06's charge +3 every held start rebonded, so that the defect left the site at which it was made, or spread into the glass. A level to a charge that stayed includes that rearrangement, which needn't be undone when the carrier returns. With the passivant: In HSE06 the far atoms' potential fits the model of charge +3 poorly, so its correction is less sure.", "HSE06": 2.64, "HISS": 3.17, "TASK": 2.59, "r²SCAN": 2.04}, {"member": "at a depth of 6.0 Å (O179, which was bonded to two Si)", "note": "In HSE06's charge +3 the passivant has left the vacancy's neighbours, and bonds only to O162. That charge's energies and levels are those of the open vacancy with the passivant beside it. Bare: In HSE06 these atoms have left their sites in the clean stack, by up to 3.2 Å: in charge +2, O90, Si97 and O186; in charge +1, O163; in charge −1 and −2, Si97. The energies and levels of such a charge include that rearrangement. Bare: In HSE06's charge +2 the stack has rebonded well beyond the defect, and an atom over 5 Å away has moved by over 1 Å. Its energy and levels include that rearrangement. With the passivant: In HSE06 these atoms have left their sites in the clean stack, by up to 3.1 Å: in charge +3, O90 and Si97; in charge +1, O163; in charge −1, Si97. The energies and levels of such a charge include that rearrangement. With the passivant: In HSE06's charge +3 the stack has rebonded well beyond the defect, and an atom over 5 Å away has moved by over 1 Å. Its energy and levels include that rearrangement. ", "HSE06": 1.88, "HISS": 2.38, "r²SCAN": 1.15}]}, {"quantity": "the level +1/0 with the passivant, in eV over the valence edge of amorphous La₂O₃", "methods_and_checks": ["Plane-wave PAW DFT, with waves that fade out about a cutoff of 510 eV and end at 561, the one k-point (¼, ¼, ¼) and 0.01 eV of Gaussian smearing. The meta-GGA r²SCAN and the screened hybrid HSE06 each relaxed all the atoms, at a fixed lattice. The learned potential PET-MAD proposed the forms. Each defect is in its lowest held charge, and a group such as OH is whole unless a note says otherwise. A layer's band edges are calculated apart, in the same functional on a k-mesh, and lined up by the potential at its inner atoms. They are the bulk material's, and lack a thin layer's confinement, though a monolayer's are those of the lone sheet. A crystal's have r²SCAN's shift from spin–orbit coupling, which nothing else has, and a glass's lie in the tails of its bands. Against 10 measured activation energies of H₂'s reaction with dangling bonds and of the H's loss, with zero-point terms, HSE06 was 0.35 eV off on average (16% of their size). That missed our marks, but beat predicting no change between like cases. The others' mean misses were: HISS 0.36 eV (17%), r²SCAN 0.39 eV (18%). At the Si and Ge of a channel, its barriers counted from H₂ in the gas were on average 0.33 eV too low (21%), and its energies to free an H atom 0.48 eV too high (18%). Some of the measured barriers count from H₂ dissolved in the oxide, which could move that first error by 0.1 eV (6%) either way. Those are all in Si, SiGe, SiC or SiO₂, and no other material's, passivant's or step's energy was checked. r²SCAN's anharmonic X–H stretches were on average 2.6% from 12 measured ones, some of them on free surfaces. That failed our check, as it did no better between like cases than predicting no change. Against 10 measured levels of dangling bonds at Si and SiC under SiO₂, HSE06 was 0.58 eV off on average (28% of the gap). That failed our check, as it did no better between like cases than predicting no change. On Si its +1/0 levels were on average 0.31 eV too low (28%), and its 0/−1 levels 0.13 eV too high (12%). On SiC those of a C adatom over a second-layer C, which may not be the measured centre, were 2.01 eV too high (62%). Against 46 measured levels of main-group defects in bulk crystals, placed in the middle of such stacks' channels, HSE06 gave a value for 43, and was 0.13 eV off on average (7% of the gap). That missed our marks, but beat predicting no change between like cases. Against 24 measured levels of transition metals placed likewise, HSE06 was 0.18 eV off on average (13% of the gap). That passed our check. Against 9 measured levels in insulators, which are less surely assigned, HSE06 gave a value for 7, and was 0.54 eV off on average (8% of the insulator's calculated gap), mostly too low. That missed our marks, but beat predicting no change between like cases. Against 36 measured valence offsets at insulators, HSE06 was 0.73 eV off on average (36% of their size), mostly too low. That missed our marks, but beat predicting no change between like cases. HSE06's isotropic hyperfine couplings were a median of 22% from 9 measured ones. That missed our marks, but beat predicting no change between like cases."], "members": [{"member": "at a depth of -0.5 Å (O64, which was bonded to two La and one Si)", "note": "In HSE06 these two charges are never the lowest together. In HSE06's charge +3 the passivant has left the vacancy's neighbours, and bonds only to O45. The vacancy has itself moved or spread, so that charge's energies and levels include a rearrangement. In HSE06's charge +2 the passivant has left the vacancy's neighbours, and bonds only to O45. The vacancy has itself moved or spread, so that charge's energies and levels include a rearrangement. Bare: In HSE06's charge +2 the form given has rebonded, so that the defect left the site at which it was made, or spread into the glass. A level to a charge that stayed includes that rearrangement, which needn't be undone when the carrier returns. Bare: In r²SCAN charge +2 lies 3.63 eV lower, by its relaxation alone, once the defect has moved in another way, which isn't counted here. Bare: In charge 0 the atoms ended in different forms in HSE06 and r²SCAN, so part of their difference is one of structure. With the passivant: In r²SCAN charge +3 lies 2.05 eV lower, by its relaxation alone, once the defect has moved to a site nearby, which isn't counted here. With the passivant: In HSE06 these atoms have left their sites in the clean stack, by up to 2.0 Å: in charge +3 and +2, O45 and O142; in charge 0 and −1, H196. The energies and levels of such a charge include that rearrangement. With the passivant: In charge 0 the atoms ended in different forms in HSE06 and r²SCAN, so part of their difference is one of structure. With the passivant: In HSE06's charge +3 and +2 the stack has rebonded well beyond the defect, and an atom over 5 Å away has moved by over 1 Å. Its energy and levels include that rearrangement. With the passivant: In HSE06 the far atoms' potential fits the model of charge +3 and +2 poorly, so its correction is less sure.", "HSE06": 4.26, "HISS": 4.85, "TASK": 4.28, "r²SCAN": 3.52}, {"member": "at a depth of 0.3 Å (O42, which was bonded to two La and one Si)", "note": "In HSE06 these two charges are never the lowest together. In HSE06's charge +3 the passivant has left the vacancy's neighbours, and bonds only to O151. That charge's energies and levels are those of the open vacancy with the passivant beside it. Bare: In charge +2 and +1 the atoms ended in different forms in HSE06 and r²SCAN, so part of their difference is one of structure. With the passivant: In HSE06 these atoms have left their sites in the clean stack, by up to 1.9 Å: in charge −1, H196, O78, O81, O126 and O181. The energies and levels of such a charge include that rearrangement. With the passivant: In HSE06's charge +3 and −1 the stack has rebonded well beyond the defect, and an atom over 5 Å away has moved by over 1 Å. Its energy and levels include that rearrangement. With the passivant: In HSE06 the far atoms' potential fits the model of charge +3 poorly, so its correction is less sure.", "HSE06": 4.45, "HISS": 4.98, "TASK": 4.24, "r²SCAN": 3.67}, {"member": "at a depth of 1.6 Å (O38, which was bonded to two Si)", "note": "In HSE06 these two charges are never the lowest together. In HSE06's charge +3 the passivant has left the vacancy's neighbours, and bonds only to O45. The vacancy has itself moved or spread, so that charge's energies and levels include a rearrangement. In HSE06's charge +1 the passivant has left the vacancy's neighbours, and bonds only to O190. That charge's energies and levels are those of the open vacancy with the passivant beside it. This site's other passivants may count from the higher form, so their energies needn't compare with these. Bare: In HSE06's charge +2 every held start rebonded, so that the defect left the site at which it was made, or spread into the glass. A level to a charge that stayed includes that rearrangement, which needn't be undone when the carrier returns. Bare: In r²SCAN charge +1 lies 1.14 eV lower, by its relaxation alone, once the defect has moved to a site nearby, which isn't counted here. Bare: In HSE06 the far atoms' potential fits the model of charge +2 poorly, so its correction is less sure. With the passivant: In HSE06's charge +3 every held start rebonded, so that the defect left the site at which it was made, or spread into the glass. A level to a charge that stayed includes that rearrangement, which needn't be undone when the carrier returns. With the passivant: In HSE06 the far atoms' potential fits the model of charge +3 poorly, so its correction is less sure.", "HSE06": 4.45, "HISS": 4.96, "TASK": 3.87, "r²SCAN": 3.57}, {"member": "at a depth of 6.0 Å (O179, which was bonded to two Si)", "note": "In HSE06's charge +3 the passivant has left the vacancy's neighbours, and bonds only to O162. That charge's energies and levels are those of the open vacancy with the passivant beside it. Bare: In HSE06 these atoms have left their sites in the clean stack, by up to 3.2 Å: in charge +2, O90, Si97 and O186; in charge +1, O163; in charge −1 and −2, Si97. The energies and levels of such a charge include that rearrangement. Bare: In HSE06's charge +2 the stack has rebonded well beyond the defect, and an atom over 5 Å away has moved by over 1 Å. Its energy and levels include that rearrangement. With the passivant: In HSE06 these atoms have left their sites in the clean stack, by up to 3.1 Å: in charge +3, O90 and Si97; in charge +1, O163; in charge −1, Si97. The energies and levels of such a charge include that rearrangement. With the passivant: In HSE06's charge +3 the stack has rebonded well beyond the defect, and an atom over 5 Å away has moved by over 1 Å. Its energy and levels include that rearrangement. ", "HSE06": 2.65, "HISS": 3.06, "TASK": 2.38, "r²SCAN": 1.82}], "agreement": {"margin": 0.05, "HISS against HSE06": {"on_each_member's_sign": {"agree": 4, "disagree": 0}, "on_each_pair's_order": {"agree": 5, "disagree": 0, "too_close_to_tell": 1}, "mean_difference": 0.51, "mean_absolute_difference_as_percent_of_the_mean_size": 12.9, "mean_absolute_difference_in_changes_between_members_as_percent_of_their_mean_size": 10.0}, "TASK against HSE06": {"on_each_member's_sign": {"agree": 4, "disagree": 0}, "on_each_pair's_order": {"agree": 3, "disagree": 1, "too_close_to_tell": 2}, "mean_difference": -0.26, "mean_absolute_difference_as_percent_of_the_mean_size": 6.8, "mean_absolute_difference_in_changes_between_members_as_percent_of_their_mean_size": 33.3}, "r²SCAN against HSE06": {"on_each_member's_sign": {"agree": 4, "disagree": 0}, "on_each_pair's_order": {"agree": 4, "disagree": 0, "too_close_to_tell": 2}, "mean_difference": -0.808, "mean_absolute_difference_as_percent_of_the_mean_size": 20.4, "mean_absolute_difference_in_changes_between_members_as_percent_of_their_mean_size": 8.4}}}, {"quantity": "the level +1/−1 with the passivant, in eV over the valence edge of amorphous La₂O₃", "methods_and_checks": ["Plane-wave PAW DFT, with waves that fade out about a cutoff of 510 eV and end at 561, the one k-point (¼, ¼, ¼) and 0.01 eV of Gaussian smearing. The meta-GGA r²SCAN and the screened hybrid HSE06 each relaxed all the atoms, at a fixed lattice. The learned potential PET-MAD proposed the forms. Each defect is in its lowest held charge, and a group such as OH is whole unless a note says otherwise. A layer's band edges are calculated apart, in the same functional on a k-mesh, and lined up by the potential at its inner atoms. They are the bulk material's, and lack a thin layer's confinement, though a monolayer's are those of the lone sheet. A crystal's have r²SCAN's shift from spin–orbit coupling, which nothing else has, and a glass's lie in the tails of its bands. Against 10 measured activation energies of H₂'s reaction with dangling bonds and of the H's loss, with zero-point terms, HSE06 was 0.35 eV off on average (16% of their size). That missed our marks, but beat predicting no change between like cases. The others' mean misses were: HISS 0.36 eV (17%), r²SCAN 0.39 eV (18%). At the Si and Ge of a channel, its barriers counted from H₂ in the gas were on average 0.33 eV too low (21%), and its energies to free an H atom 0.48 eV too high (18%). Some of the measured barriers count from H₂ dissolved in the oxide, which could move that first error by 0.1 eV (6%) either way. Those are all in Si, SiGe, SiC or SiO₂, and no other material's, passivant's or step's energy was checked. r²SCAN's anharmonic X–H stretches were on average 2.6% from 12 measured ones, some of them on free surfaces. That failed our check, as it did no better between like cases than predicting no change. Against 10 measured levels of dangling bonds at Si and SiC under SiO₂, HSE06 was 0.58 eV off on average (28% of the gap). That failed our check, as it did no better between like cases than predicting no change. On Si its +1/0 levels were on average 0.31 eV too low (28%), and its 0/−1 levels 0.13 eV too high (12%). On SiC those of a C adatom over a second-layer C, which may not be the measured centre, were 2.01 eV too high (62%). Against 46 measured levels of main-group defects in bulk crystals, placed in the middle of such stacks' channels, HSE06 gave a value for 43, and was 0.13 eV off on average (7% of the gap). That missed our marks, but beat predicting no change between like cases. Against 24 measured levels of transition metals placed likewise, HSE06 was 0.18 eV off on average (13% of the gap). That passed our check. Against 9 measured levels in insulators, which are less surely assigned, HSE06 gave a value for 7, and was 0.54 eV off on average (8% of the insulator's calculated gap), mostly too low. That missed our marks, but beat predicting no change between like cases. Against 36 measured valence offsets at insulators, HSE06 was 0.73 eV off on average (36% of their size), mostly too low. That missed our marks, but beat predicting no change between like cases. HSE06's isotropic hyperfine couplings were a median of 22% from 9 measured ones. That missed our marks, but beat predicting no change between like cases."], "members": [{"member": "at a depth of -0.5 Å (O64, which was bonded to two La and one Si)", "note": "In HSE06's charge +3 the passivant has left the vacancy's neighbours, and bonds only to O45. The vacancy has itself moved or spread, so that charge's energies and levels include a rearrangement. In HSE06's charge +2 the passivant has left the vacancy's neighbours, and bonds only to O45. The vacancy has itself moved or spread, so that charge's energies and levels include a rearrangement. Bare: In HSE06's charge +2 the form given has rebonded, so that the defect left the site at which it was made, or spread into the glass. A level to a charge that stayed includes that rearrangement, which needn't be undone when the carrier returns. Bare: In r²SCAN charge +2 lies 3.63 eV lower, by its relaxation alone, once the defect has moved in another way, which isn't counted here. Bare: In charge 0 the atoms ended in different forms in HSE06 and r²SCAN, so part of their difference is one of structure. With the passivant: In r²SCAN charge +3 lies 2.05 eV lower, by its relaxation alone, once the defect has moved to a site nearby, which isn't counted here. With the passivant: In HSE06 these atoms have left their sites in the clean stack, by up to 2.0 Å: in charge +3 and +2, O45 and O142; in charge 0 and −1, H196. The energies and levels of such a charge include that rearrangement. With the passivant: In charge 0 the atoms ended in different forms in HSE06 and r²SCAN, so part of their difference is one of structure. With the passivant: In HSE06's charge +3 and +2 the stack has rebonded well beyond the defect, and an atom over 5 Å away has moved by over 1 Å. Its energy and levels include that rearrangement. With the passivant: In HSE06 the far atoms' potential fits the model of charge +3 and +2 poorly, so its correction is less sure.", "HSE06": 3.66, "HISS": 4.21, "TASK": 3.52, "r²SCAN": 2.99}, {"member": "at a depth of 0.3 Å (O42, which was bonded to two La and one Si)", "note": "In HSE06's charge +3 the passivant has left the vacancy's neighbours, and bonds only to O151. That charge's energies and levels are those of the open vacancy with the passivant beside it. Bare: In charge +2 and +1 the atoms ended in different forms in HSE06 and r²SCAN, so part of their difference is one of structure. With the passivant: In HSE06 these atoms have left their sites in the clean stack, by up to 1.9 Å: in charge −1, H196, O78, O81, O126 and O181. The energies and levels of such a charge include that rearrangement. With the passivant: In HSE06's charge +3 and −1 the stack has rebonded well beyond the defect, and an atom over 5 Å away has moved by over 1 Å. Its energy and levels include that rearrangement. With the passivant: In HSE06 the far atoms' potential fits the model of charge +3 poorly, so its correction is less sure.", "HSE06": 3.97, "HISS": 4.52, "TASK": 3.9, "r²SCAN": 3.25}, {"member": "at a depth of 1.6 Å (O38, which was bonded to two Si)", "note": "In HSE06's charge +3 the passivant has left the vacancy's neighbours, and bonds only to O45. The vacancy has itself moved or spread, so that charge's energies and levels include a rearrangement. In HSE06's charge +1 the passivant has left the vacancy's neighbours, and bonds only to O190. That charge's energies and levels are those of the open vacancy with the passivant beside it. This site's other passivants may count from the higher form, so their energies needn't compare with these. Bare: In HSE06's charge +2 every held start rebonded, so that the defect left the site at which it was made, or spread into the glass. A level to a charge that stayed includes that rearrangement, which needn't be undone when the carrier returns. Bare: In r²SCAN charge +1 lies 1.14 eV lower, by its relaxation alone, once the defect has moved to a site nearby, which isn't counted here. Bare: In HSE06 the far atoms' potential fits the model of charge +2 poorly, so its correction is less sure. With the passivant: In HSE06's charge +3 every held start rebonded, so that the defect left the site at which it was made, or spread into the glass. A level to a charge that stayed includes that rearrangement, which needn't be undone when the carrier returns. With the passivant: In HSE06 the far atoms' potential fits the model of charge +3 poorly, so its correction is less sure.", "HSE06": 3.63, "HISS": 4.15, "TASK": 3.26, "r²SCAN": 2.88}], "agreement": {"margin": 0.05, "HISS against HSE06": {"on_each_member's_sign": {"agree": 3, "disagree": 0}, "on_each_pair's_order": {"agree": 2, "disagree": 0, "too_close_to_tell": 1}, "mean_difference": 0.54, "mean_absolute_difference_as_percent_of_the_mean_size": 14.4, "mean_absolute_difference_in_changes_between_members_as_percent_of_their_mean_size": 8.8}, "TASK against HSE06": {"on_each_member's_sign": {"agree": 3, "disagree": 0}, "on_each_pair's_order": {"agree": 2, "disagree": 0, "too_close_to_tell": 1}, "mean_difference": -0.193, "mean_absolute_difference_as_percent_of_the_mean_size": 5.2, "mean_absolute_difference_in_changes_between_members_as_percent_of_their_mean_size": 88.2}, "r²SCAN against HSE06": {"on_each_member's_sign": {"agree": 3, "disagree": 0}, "on_each_pair's_order": {"agree": 2, "disagree": 0, "too_close_to_tell": 1}, "mean_difference": -0.713, "mean_absolute_difference_as_percent_of_the_mean_size": 19.0, "mean_absolute_difference_in_changes_between_members_as_percent_of_their_mean_size": 23.5}}}, {"quantity": "the level 0/−1 with the passivant, in eV over the valence edge of amorphous La₂O₃", "methods_and_checks": ["Plane-wave PAW DFT, with waves that fade out about a cutoff of 510 eV and end at 561, the one k-point (¼, ¼, ¼) and 0.01 eV of Gaussian smearing. The meta-GGA r²SCAN and the screened hybrid HSE06 each relaxed all the atoms, at a fixed lattice. The learned potential PET-MAD proposed the forms. Each defect is in its lowest held charge, and a group such as OH is whole unless a note says otherwise. A layer's band edges are calculated apart, in the same functional on a k-mesh, and lined up by the potential at its inner atoms. They are the bulk material's, and lack a thin layer's confinement, though a monolayer's are those of the lone sheet. A crystal's have r²SCAN's shift from spin–orbit coupling, which nothing else has, and a glass's lie in the tails of its bands. Against 10 measured activation energies of H₂'s reaction with dangling bonds and of the H's loss, with zero-point terms, HSE06 was 0.35 eV off on average (16% of their size). That missed our marks, but beat predicting no change between like cases. The others' mean misses were: HISS 0.36 eV (17%), r²SCAN 0.39 eV (18%). At the Si and Ge of a channel, its barriers counted from H₂ in the gas were on average 0.33 eV too low (21%), and its energies to free an H atom 0.48 eV too high (18%). Some of the measured barriers count from H₂ dissolved in the oxide, which could move that first error by 0.1 eV (6%) either way. Those are all in Si, SiGe, SiC or SiO₂, and no other material's, passivant's or step's energy was checked. r²SCAN's anharmonic X–H stretches were on average 2.6% from 12 measured ones, some of them on free surfaces. That failed our check, as it did no better between like cases than predicting no change. Against 10 measured levels of dangling bonds at Si and SiC under SiO₂, HSE06 was 0.58 eV off on average (28% of the gap). That failed our check, as it did no better between like cases than predicting no change. On Si its +1/0 levels were on average 0.31 eV too low (28%), and its 0/−1 levels 0.13 eV too high (12%). On SiC those of a C adatom over a second-layer C, which may not be the measured centre, were 2.01 eV too high (62%). Against 46 measured levels of main-group defects in bulk crystals, placed in the middle of such stacks' channels, HSE06 gave a value for 43, and was 0.13 eV off on average (7% of the gap). That missed our marks, but beat predicting no change between like cases. Against 24 measured levels of transition metals placed likewise, HSE06 was 0.18 eV off on average (13% of the gap). That passed our check. Against 9 measured levels in insulators, which are less surely assigned, HSE06 gave a value for 7, and was 0.54 eV off on average (8% of the insulator's calculated gap), mostly too low. That missed our marks, but beat predicting no change between like cases. Against 36 measured valence offsets at insulators, HSE06 was 0.73 eV off on average (36% of their size), mostly too low. That missed our marks, but beat predicting no change between like cases. HSE06's isotropic hyperfine couplings were a median of 22% from 9 measured ones. That missed our marks, but beat predicting no change between like cases."], "members": [{"member": "at a depth of -0.5 Å (O64, which was bonded to two La and one Si)", "note": "In HSE06 these two charges are never the lowest together. In HSE06's charge +3 the passivant has left the vacancy's neighbours, and bonds only to O45. The vacancy has itself moved or spread, so that charge's energies and levels include a rearrangement. In HSE06's charge +2 the passivant has left the vacancy's neighbours, and bonds only to O45. The vacancy has itself moved or spread, so that charge's energies and levels include a rearrangement. Bare: In HSE06's charge +2 the form given has rebonded, so that the defect left the site at which it was made, or spread into the glass. A level to a charge that stayed includes that rearrangement, which needn't be undone when the carrier returns. Bare: In r²SCAN charge +2 lies 3.63 eV lower, by its relaxation alone, once the defect has moved in another way, which isn't counted here. Bare: In charge 0 the atoms ended in different forms in HSE06 and r²SCAN, so part of their difference is one of structure. With the passivant: In r²SCAN charge +3 lies 2.05 eV lower, by its relaxation alone, once the defect has moved to a site nearby, which isn't counted here. With the passivant: In HSE06 these atoms have left their sites in the clean stack, by up to 2.0 Å: in charge +3 and +2, O45 and O142; in charge 0 and −1, H196. The energies and levels of such a charge include that rearrangement. With the passivant: In charge 0 the atoms ended in different forms in HSE06 and r²SCAN, so part of their difference is one of structure. With the passivant: In HSE06's charge +3 and +2 the stack has rebonded well beyond the defect, and an atom over 5 Å away has moved by over 1 Å. Its energy and levels include that rearrangement. With the passivant: In HSE06 the far atoms' potential fits the model of charge +3 and +2 poorly, so its correction is less sure.", "HSE06": 3.06, "HISS": 3.58, "TASK": 2.75, "r²SCAN": 2.46}, {"member": "at a depth of 0.3 Å (O42, which was bonded to two La and one Si)", "note": "In HSE06 these two charges are never the lowest together. In HSE06's charge +3 the passivant has left the vacancy's neighbours, and bonds only to O151. That charge's energies and levels are those of the open vacancy with the passivant beside it. Bare: In charge +2 and +1 the atoms ended in different forms in HSE06 and r²SCAN, so part of their difference is one of structure. With the passivant: In HSE06 these atoms have left their sites in the clean stack, by up to 1.9 Å: in charge −1, H196, O78, O81, O126 and O181. The energies and levels of such a charge include that rearrangement. With the passivant: In HSE06's charge +3 and −1 the stack has rebonded well beyond the defect, and an atom over 5 Å away has moved by over 1 Å. Its energy and levels include that rearrangement. With the passivant: In HSE06 the far atoms' potential fits the model of charge +3 poorly, so its correction is less sure.", "HSE06": 3.49, "HISS": 4.07, "TASK": 3.55, "r²SCAN": 2.83}, {"member": "at a depth of 1.6 Å (O38, which was bonded to two Si)", "note": "In HSE06 these two charges are never the lowest together. In HSE06's charge +3 the passivant has left the vacancy's neighbours, and bonds only to O45. The vacancy has itself moved or spread, so that charge's energies and levels include a rearrangement. In HSE06's charge +1 the passivant has left the vacancy's neighbours, and bonds only to O190. That charge's energies and levels are those of the open vacancy with the passivant beside it. This site's other passivants may count from the higher form, so their energies needn't compare with these. Bare: In HSE06's charge +2 every held start rebonded, so that the defect left the site at which it was made, or spread into the glass. A level to a charge that stayed includes that rearrangement, which needn't be undone when the carrier returns. Bare: In r²SCAN charge +1 lies 1.14 eV lower, by its relaxation alone, once the defect has moved to a site nearby, which isn't counted here. Bare: In HSE06 the far atoms' potential fits the model of charge +2 poorly, so its correction is less sure. With the passivant: In HSE06's charge +3 every held start rebonded, so that the defect left the site at which it was made, or spread into the glass. A level to a charge that stayed includes that rearrangement, which needn't be undone when the carrier returns. With the passivant: In HSE06 the far atoms' potential fits the model of charge +3 poorly, so its correction is less sure.", "HSE06": 2.81, "HISS": 3.35, "TASK": 2.65, "r²SCAN": 2.19}, {"member": "at a depth of 6.0 Å (O179, which was bonded to two Si)", "note": "In HSE06's charge +3 the passivant has left the vacancy's neighbours, and bonds only to O162. That charge's energies and levels are those of the open vacancy with the passivant beside it. Bare: In HSE06 these atoms have left their sites in the clean stack, by up to 3.2 Å: in charge +2, O90, Si97 and O186; in charge +1, O163; in charge −1 and −2, Si97. The energies and levels of such a charge include that rearrangement. Bare: In HSE06's charge +2 the stack has rebonded well beyond the defect, and an atom over 5 Å away has moved by over 1 Å. Its energy and levels include that rearrangement. With the passivant: In HSE06 these atoms have left their sites in the clean stack, by up to 3.1 Å: in charge +3, O90 and Si97; in charge +1, O163; in charge −1, Si97. The energies and levels of such a charge include that rearrangement. With the passivant: In HSE06's charge +3 the stack has rebonded well beyond the defect, and an atom over 5 Å away has moved by over 1 Å. Its energy and levels include that rearrangement. ", "HSE06": 3.45, "HISS": 4.06, "TASK": 3.23, "r²SCAN": 2.78}], "agreement": {"margin": 0.05, "HISS against HSE06": {"on_each_member's_sign": {"agree": 4, "disagree": 0}, "on_each_pair's_order": {"agree": 5, "disagree": 0, "too_close_to_tell": 1}, "mean_difference": 0.562, "mean_absolute_difference_as_percent_of_the_mean_size": 17.6, "mean_absolute_difference_in_changes_between_members_as_percent_of_their_mean_size": 12.8}, "TASK against HSE06": {"on_each_member's_sign": {"agree": 4, "disagree": 0}, "on_each_pair's_order": {"agree": 5, "disagree": 0, "too_close_to_tell": 1}, "mean_difference": -0.158, "mean_absolute_difference_as_percent_of_the_mean_size": 5.9, "mean_absolute_difference_in_changes_between_members_as_percent_of_their_mean_size": 48.1}, "r²SCAN against HSE06": {"on_each_member's_sign": {"agree": 4, "disagree": 0}, "on_each_pair's_order": {"agree": 5, "disagree": 0, "too_close_to_tell": 1}, "mean_difference": -0.638, "mean_absolute_difference_as_percent_of_the_mean_size": 19.9, "mean_absolute_difference_in_changes_between_members_as_percent_of_their_mean_size": 10.3}}}]}